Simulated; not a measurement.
{"formula": "CaAlF5", "space_group": "P2_1/c", "property": "Bader charges", "method": {"name": "r²SCAN, with Bader's analysis of the density", "program": "our DFT code", "known_error": "In our tests on over 100 crystals, our DFT code's and VASP's mean charges of an element differed by 0.01 e in the median, and by about 0.3 e at most, in perchlorates, where our DFT code's match a calculation with all the electrons."}, "notes": ["A Bader charge is not an oxidation state: in a salt it's usually smaller, and in an alloy it also counts how the atoms share the space.", "Our own script averages the atoms' charges, and gives any maximum of the density on a bond between two like atoms of a non-metal or metalloid to those atoms.", "The remaining notes are on the crystal's structure and ground state.", "The gap of a halide in r²SCAN is typically 25 to 35% too narrow, by our tests."], "structure": {"cell": {"a": 5.334, "b": 9.83, "c": 7.305, "beta": 109.8}, "sites": [["Ca", "4e", 0.0297, 0.0199, 0.2552], ["Al", "4e", 0.3952, 0.247, 0.5996], ["F", "4e", 0.1182, 0.1265, 0.5562], ["F", "4e", 0.1518, 0.1184, 0.0089], ["F", "4e", 0.3418, 0.6383, 0.3616], ["F", "4e", 0.3634, 0.212, 0.341], ["F", "4e", 0.3879, 0.6092, 0.8159]], "relaxed_in": "r²SCAN", "starting_structure": "a calculated one from the Materials Project"}, "values": {"mean_charges_e": {"Ca": 1.71, "Al": 2.64, "F": -0.87}, "mean_basin_volumes_Å3": {"Ca": 11.6, "Al": 3.0, "F": 15.1}}, "ground_state": {"method": "r²SCAN", "program": "our DFT code", "energy_above_hull_meV_per_atom": 7, "magnetic_order": "none"}, "run_times": {"this_property": ["Our DFT code, r²SCAN single point with Bader charges (28 atoms, 120 k-points): 14 s on 16 vCPUs (AMD EPYC)."]}}